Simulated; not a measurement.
{"formula": "SrY2O4", "space_group": "Cmcm", "property": "Seebeck coefficient against doping and temperature", "of": {"carriers": "electrons"}, "method": {"name": "Boltzmann equation at a constant relaxation time, on r²SCAN's bands with spin–orbit coupling", "program": "The DFT code and BoltzTraP2 26.3.1", "known_error": "In our only tests with gaps over 1 eV in r²SCAN, on three oxides and TiCoSb, whose gaps reach 2.2 eV, it fell short of all 14 measured coefficients, typically by a third. Our checks add no k-points between the lines that a note describes, so a value can occasionally be off by several times what they show, above all where many bands cross near an edge, as in a supercell."}, "notes": ["Each mass is that of one parabolic band with as many electrons and the same conductivity or Seebeck coefficient.", "The values without an axis are for grains of all orientations side by side.", "While one sign of carrier conducts, the coefficient depends on how the relaxation time changes with energy, and not on its length. The second set of values has scattering in proportion to the density of states, which in doped crystals missed measurements by more, nearly always falling short, and sometimes had the wrong sign.", "The highest power factor is sought among the dopings of 10¹⁷ to 10²¹ per cm³ that give the coefficient the carriers' own sign, and leave the Fermi level within 0.5 eV of the gap.", "Doping only moves the Fermi level in the static crystal's bands, which is crude at 10²¹ per cm³. Phonon drag and polarons are left out, and whether the crystal can be so doped or so heated isn't calculated.", "The remaining notes are on the crystal's structure and ground state.", "The gap in r²SCAN is typically 20 to 30% too narrow, by our tests."], "values": {"net_doping_per_cm3": [1e+18, 1e+19, 1e+20, 1e+21], "seebeck_coefficient_microvolt_per_K": {"300 K": [-463, -268, -102, -25], "600 K": [-554, -356, -171, -49], "900 K": [-607, -409, -218, -72]}, "seebeck_coefficient_with_scattering_by_density_of_states_microvolt_per_K": {"300 K": [-418, -226, -72, -8], "600 K": [-506, -310, -131, -21], "900 K": [-557, -360, -172, -37]}, "seebeck_coefficient_by_axis_microvolt_per_K": {"a": {"300 K": [-463, -268, -102, -27], "600 K": [-554, -357, -172, -54], "900 K": [-609, -412, -221, -79]}, "b": {"300 K": [-463, -268, -102, -25], "600 K": [-553, -356, -171, -50], "900 K": [-606, -409, -218, -72]}, "c": {"300 K": [-462, -268, -102, -15], "600 K": [-552, -355, -169, -28], "900 K": [-600, -402, -209, -41]}}, "conductivity_over_relaxation_time_1e18_per_ohm_m_s": {"300 K": [0.039, 0.39, 3.8, 34], "600 K": [0.038, 0.38, 3.8, 33], "900 K": [0.037, 0.37, 3.7, 33]}, "conductivity_over_relaxation_time_by_axis_1e18_per_ohm_m_s": {"a": {"300 K": [0.058, 0.58, 5.7, 53], "600 K": [0.057, 0.57, 5.7, 53], "900 K": [0.056, 0.56, 5.6, 53]}, "b": {"300 K": [0.038, 0.38, 3.8, 33], "600 K": [0.038, 0.38, 3.7, 33], "900 K": [0.037, 0.37, 3.6, 32]}, "c": {"300 K": [0.02, 0.2, 2.0, 15], "600 K": [0.02, 0.2, 1.9, 14], "900 K": [0.019, 0.19, 1.8, 13]}}, "fermi_level_above_the_conduction_band_bottom_eV": {"300 K": [-0.07, -0.01, 0.09, 0.43], "600 K": [-0.2, -0.08, 0.07, 0.42], "900 K": [-0.35, -0.17, 0.03, 0.41]}, "conductivity_mass_in_electron_masses": {"300 K": [0.73, 0.73, 0.74, 0.83], "600 K": [0.74, 0.74, 0.75, 0.84], "900 K": [0.76, 0.76, 0.76, 0.86]}, "seebeck_mass_in_electron_masses": {"300 K": [0.79, 0.79, 0.8, 0.83], "600 K": [0.8, 0.8, 0.8, 0.83], "900 K": [0.8, 0.8, 0.81, 0.82]}, "highest_power_factor_over_relaxation_time_1e10_W_per_m_K2_s": {"300 K": 4.1, "600 K": 12, "900 K": 21}, "doping_at_that_power_factor_per_cm3": {"300 K": 6e+19, "600 K": 2e+20, "900 K": 3e+20}, "seebeck_coefficient_at_that_power_factor_microvolt_per_K": {"300 K": -132, "600 K": -132, "900 K": -137}, "gap_of_these_bands_eV": 3.67}, "structure": {"cell": {"a": 3.363, "b": 11.15, "c": 11.096}, "sites": [["Sr", "4c", 0, 0.1128, 0.25], ["Y", "8f", 0, 0.3669, 0.0727], ["O", "4a", 0, 0, 0], ["O", "4c", 0, 0.4545, 0.25], ["O", "8f", 0, 0.2645, 0.6087]], "relaxed_in": "r²SCAN", "starting_structure": "a calculated one from the Alexandria database"}, "ground_state": {"method": "r²SCAN", "program": "dft", "energy_above_hull_meV_per_atom": 32, "magnetic_order": "none"}, "notes_on_the_results": {"notes": ["The bands have a gap of 3.67 eV, against a gap of 3.68 eV without spin–orbit coupling.", "Within 0.3 eV of their bottom, the conduction bands have minima at the zone-boundary point k = (0, 1, 0) (one valley). Here k is in the reciprocal axes of the conventional cell. Valleys with a barrier of under 15 meV between them count as one. Where two bands cross, the interpolation can make the crossing look like a valley.", "The sums count the calculated bands' states within 1.2 eV of the band edges, with BoltzTraP2's limit on the Fermi function's argument (fd._FD_XMAX) set to 60. For the second set, our script finds the mean squared velocity at each energy in bins of 0.005 meV, on up to eight randomly shifted k-meshes.", "BoltzTraP2 interpolated the bands from 765 k-points that symmetry leaves distinct, and misses further points near the edges by about 1 meV. The crystal's lattice planes lie up to 11.1 Å apart, so each k-point near a band edge was put on a line of 16 across the zone, at right angles to those planes. As a check, the sums were repeated with lines of half as many, and with a Fourier series that is smoother from one line to the next, each time with other random shifts. That changes the given tables of Seebeck coefficients and conductivities by 4% or less, with a coefficient's size taken as at least 86 μV/K and at most 500.", "The remaining notes are on the crystal's structure and ground state.", "The crystal lies 32 meV per atom above another structure of this formula, a measured one (COD 2002282) in space group Pnma."]}, "run_times": {"this_property": ["r²SCAN+SOC single point with band energies, 3 runs (14 atoms, 48 k-points): from 16 s (bands at 50 k-points) to 29 s (bands at 120 k-points) on 16 vCPUs (AMD EPYC), summing to 62 s.", "r²SCAN+SOC single point with band energies, 3 runs (14 atoms, 48 k-points): from 41 s (bands at 201 k-points) to 2.4 min (bands at 200 k-points) on 16 vCPUs (Intel Xeon), summing to 5.0 min.", "BoltzTraP2, band interpolation and Boltzmann transport, 3 runs (14 atoms, 14 bands): from 23 s to 28 s (both of those: 765 irreducible k-points) on 4 vCPUs (AMD EPYC), summing to 77 s.", "BoltzTraP2, band interpolation and search for valleys (14 atoms, 14 bands, 169 irreducible k-points): 3 s on 4 vCPUs (AMD EPYC).", "Together these used 1.7 vCPU-hours."]}}